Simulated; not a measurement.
{"formula": "C14H28Cu2O20", "space_group": "P-1", "property": "refractive index and optical absorption", "method": {"name": "r²SCAN+rVV10 by independent particles, moved to HSE06's gap, without excitons, local fields, phonons or spin–orbit coupling", "program": "dft", "known_error": "We have no test on magnets, and in our tests on 54 other crystals with direct gaps over 1.2 eV, it missed the refractive index measured below the gap by 3% on average."}, "notes": ["The onsets share the error of HSE06's gap. In our tests on nine magnetic oxides of copper, HSE06's gap was always wider than the measured one, by 1.4 eV on average.", "Coordinates of k are in the reciprocal axes of the conventional cell.", "The remaining notes are on the crystal's structure and ground state.", "r²SCAN binds monovalent Cu in oxides too weakly against divalent Cu and the metal, by about 0.1 eV for each Cu atom in our test against measurement. So it makes Cu₂O unstable against CuO and Cu, though the real one is stable.", "Without a U, the gap in r²SCAN+rVV10 of a compound with moments on an open d shell can be several times too narrow.", "r²SCAN+rVV10 can choose the wrong magnetic order, or give one to a crystal that really has none."], "caution": "Some of these results are doubtful; see the notes after them.", "structure": {"cell": {"a": 7.166, "b": 8.143, "c": 9.439, "alpha": 83.87, "beta": 79.03, "gamma": 76.42}, "sites": [["Cu", "2i", 0.2109, 0.2045, 0.4143], ["H", "2i", -0.0373, 0.6109, 0.9186], ["H", "2i", 0.0736, 0.7248, 0.7169], ["H", "2i", 0.0886, 0.8919, 0.6164], ["H", "2i", 0.1034, 0.4938, 0.8058], ["H", "2i", 0.2105, 0.4931, 0.2719], ["H", "2i", 0.3107, 0.6398, 0.8959], ["H", "2i", 0.3469, 0.2575, 0.8649], ["H", "2i", 0.3882, 0.6719, 0.0303], ["H", "2i", 0.409, 0.113, 0.1005], ["H", "2i", 0.3806, 0.3609, 0.1839], ["H", "2i", 0.3429, 0.4696, 0.6151], ["H", "2i", 0.464, 0.58, 0.3202], ["H", "2i", 0.4845, 0.6919, 0.5875], ["H", "2i", 0.4694, 0.8485, 0.4678], ["C", "2i", 0.0178, 0.9588, 0.069], ["C", "2i", 0.1092, 0.1446, 0.8572], ["C", "2i", 0.1137, 0.2109, 0.7031], ["C", "2i", 0.1788, 0.983, 0.126], ["C", "2i", 0.2649, 0.8718, 0.2458], ["C", "2i", 0.2527, 0.1764, 0.9222], ["C", "2i", 0.287, 0.0957, 0.0561], ["O", "2i", 0.0534, 0.7817, 0.6213], ["O", "2i", 0.0956, 0.5864, 0.8679], ["O", "2i", 0.1166, 0.363, 0.6696], ["O", "2i", 0.132, 0.1027, 0.6099], ["O", "2i", 0.2501, 0.3751, 0.2486], ["O", "2i", 0.2912, 0.7139, 0.2363], ["O", "2i", 0.3222, 0.9397, 0.3383], ["O", "2i", 0.4156, 0.6789, 0.9251], ["O", "2i", 0.4313, 0.5159, 0.6566], ["O", "2i", 0.4725, 0.2001, 0.4461]], "relaxed_in": "r²SCAN+rVV10", "starting_structure": "a measured one from the Crystallography Open Database"}, "values": {"refractive_index_at_long_wavelengths": 1.69, "electronic_permittivity": 2.85, "refractive_index_at_589_nm": 1.72, "refractive_index_at_589_nm_by_polarisation": {"at 56° from a": 1.56, "at 36° from a": 1.79, "at 29° from c": 1.8}, "birefringence_at_long_wavelengths": 0.208, "birefringence_at_589_nm": 0.236, "abbe_number": 27, "onset_of_direct_absorption_at_1_per_μm_eV": 3.41, "onset_above_band_gap_eV": 0.1, "onset_of_direct_absorption_at_10_per_μm_eV": 4.65, "direct_absorption_at_589_nm_per_μm": 0, "efficiency_of_an_ideal_solar_cell_0.5_μm_thick_by_direct_absorption_percent": 1.0}, "ground_state": {"method": "r²SCAN+rVV10", "program": "dft", "energy_above_hull_meV_per_atom": 99, "magnetic_order": "ferromagnetic", "kind_of_order_is_decided_in_this_method": false}, "notes_on_the_results": {"notes": ["Every transition is moved up by 1.81 eV, which makes the least direct gap 3.34 eV, as in HSE06. The band gap in HSE06 is 3.32 eV, and without phonons nothing is absorbed between the two.", "The transition across r²SCAN+rVV10's least direct gap, at the zone-boundary point k = (0, 0.5, 0), is forbidden or nearly so: its Kane energy 2|p|²/m is under 0.01 eV. The first transition at that point whose mean Kane energy is 1 eV or more lies 2.22 eV higher.", "Some polarisation reaches 1 per μm at 3.39 eV, and each has done so by 4.30 eV. But they don't all reach it at once until 5.47 eV.", "Up to 10 eV, the mean ε₂, smoothed, has peaks of 2.1 at 4.8 eV, 2.8 at 6.0 eV, 1.6 at 6.7 eV and 1.7 at 8.8 eV.", "The shift exceeds the gap that it corrects, so the strength of the absorption near the edge is uncertain. Where that absorption is strong, the index is uncertain too, even at long wavelengths. In a magnet one shift for all transitions is crude, and those within an ion's own shell, which colour many such crystals, are missing. Local fields would lower the index and the absorption most for light polarised perpendicular to its chains.", "The remaining notes are on the crystal's structure and ground state.", "The crystal's relaxation moved far from the starting structure.", "Its volume ends 11% smaller than in the measured structure from which it began. The calculation leaves out thermal and zero-point expansion.", "The magnetic order is undecided, since the lowest states are too close to rank with confidence.", "The gap depends on the order: in r²SCAN+rVV10 and on the same k-points, another state, with opposed spins and no net moment, has a gap that is 0.09 eV wider."]}, "run_times": {"this_property": ["HSE06 single point with band energies (64 atoms, 18 k-points, bands at 6 k-points, spin-polarised): 94 s on 32 vCPUs (AMD EPYC).", "r²SCAN+rVV10 single point with independent-particle optics, 2 runs (64 atoms, 80 k-points, spin-polarised): 2.4 min (1 k-point for the optics, 80 empty bands) and 58 min (139 empty bands) on 16 vCPUs (AMD EPYC).", "Together these used 17 vCPU-hours."]}}